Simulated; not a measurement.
{"formula": "C22H30Cl4N8Pd", "space_group": "P-1", "property": "effective masses", "method": {"name": "r²SCAN+rVV10 without spin–orbit coupling or phonons, as the bare bands' conductivity masses, averaged over each edge's carriers at 300 K", "program": "The DFT code and BoltzTraP2 26.3.1"}, "notes": ["A carrier's mass is the harmonic mean over directions.", "The distance to the next band is the least at one k-point, among the states within 0.1 eV of the edge.", "A density-of-states mass gives the effective density of states at 300 K, and can lie under the conductivity mass where a band isn't parabolic.", "Values are capped at 50 mₑ. A heavier mass is only rough, and the interpolation's noise can make it far too light.", "Coordinates of k are in the reciprocal axes of the conventional cell.", "The remaining notes are on the crystal's structure and ground state.", "In a crystal of molecules, the gap in r²SCAN+rVV10 was typically 35 to 45% narrower than by G₀W₀ in our tests."], "structure": {"cell": {"a": 8.153, "b": 8.837, "c": 10.496, "alpha": 90.49, "beta": 108.81, "gamma": 113.3}, "sites": [["Pd", "1a", 0, 0, 0], ["C", "2i", 0.151, 0.3403, 0.5694], ["C", "2i", 0.1825, 0.2409, 0.4669], ["C", "2i", 0.2155, 0.6798, 0.0595], ["C", "2i", 0.2212, 0.1018, 0.5171], ["C", "2i", 0.2487, 0.7574, 0.8357], ["C", "2i", 0.2829, 0.6904, 0.7353], ["C", "2i", 0.2834, 0.5292, 0.8949], ["C", "2i", 0.3121, 0.8747, 0.2729], ["C", "2i", 0.3229, 0.749, 0.359], ["C", "2i", 0.3338, 0.4368, 0.6901], ["C", "2i", 0.3564, 0.849, 0.1452], ["N", "2i", 0.2501, 0.6554, 0.9341], ["N", "2i", 0.2509, 0.9903, 0.5568], ["N", "2i", 0.3037, 0.5489, 0.7742], ["N", "2i", 0.3315, 0.6457, 0.424], ["H", "2i", 0.0396, 0.258, 0.6046], ["H", "2i", 0.0565, 0.1896, 0.3738], ["H", "2i", 0.0699, 0.6708, 0.0297], ["H", "2i", 0.103, 0.4286, 0.5154], ["H", "2i", 0.1692, 0.872, 0.2451], ["H", "2i", 0.2247, 0.5773, 0.1145], ["H", "2i", 0.2218, 0.8665, 0.8444], ["H", "2i", 0.2937, 0.7308, 0.6407], ["H", "2i", 0.286, 0.4263, 0.9494], ["H", "2i", 0.3013, 0.3217, 0.4373], ["H", "2i", 0.344, 0.9485, 0.0868], ["H", "2i", 0.378, 0.3536, 0.7546], ["H", "2i", 0.4136, 0.9967, 0.3332], ["H", "2i", 0.4497, 0.5135, 0.6566], ["H", "2i", 0.503, 0.8617, 0.1732], ["Cl", "2i", 0.1421, 0.0988, 0.8413], ["Cl", "2i", 0.2044, 0.2517, 0.1429]], "relaxed_in": "r²SCAN+rVV10", "starting_structure": "a measured one from the Crystallography Open Database"}, "values": {"electron_mass_mₑ": "over 50", "electron_masses_by_direction_mₑ": {"at 7° from [110]": "over 50", "at 17° from the normal to the ab plane": "over 50", "at 17° from [1−10]": "over 50"}, "electron_density_of_states_mass_mₑ": 17, "effective_density_of_conduction_states_at_300_K_per_cm3": 1.8e+21, "conduction_bottom_at": "zone-boundary point k = (0, 0.5, 0)", "distance_to_the_next_conduction_band_eV": 1.36, "hole_mass_mₑ": "over 50", "hole_masses_by_direction_mₑ": {"at 12° from [1−10]": "over 50", "at 7° from [110]": "over 50", "normal to the ab plane": "over 50"}, "hole_density_of_states_mass_mₑ": 16, "effective_density_of_valence_states_at_300_K_per_cm3": 1.7e+21, "valence_top_at": "zone-boundary point k = (0, 0.5, −0.5)", "distance_to_the_next_valence_band_eV": 0.04}, "ground_state": {"method": "r²SCAN+rVV10", "program": "dft", "energy_above_hull_meV_per_atom": 232, "magnetic_order": "none"}, "notes_on_the_results": {"notes": ["Electrons, whose edge lies at the zone-boundary point k = (0, 0.5, 0): 81 mₑ at 7° from [110], 200 at 17° from the normal to the ab plane and 2200 at 17° from [1−10], with a harmonic mean of 170. Their density-of-states mass, with all bands and valleys, is 17.4 mₑ. At the edge's own wavevector, the next band lies 1.38 eV higher. Among the states within 0.1 eV of the edge, that vertical distance falls to about 1.36 eV.", "The valence band comes within 0.02 eV of its top at the zone-boundary point k = (0, 0.5, 0) too.", "Holes, whose edge lies at the zone-boundary point k = (0, 0.5, −0.5): 60 mₑ at 12° from [1−10], 130 at 7° from [110] and 2500 normal to the ab plane, with a harmonic mean of 120. Their band comes within 0.02 eV of that edge at the zone-boundary point k = (0, 0.5, 0), where the gap counts as direct. Their density-of-states mass, with all bands and valleys, is 16.3 mₑ. At the edge's own wavevector, the next band lies 0.11 eV lower. Among the states within 0.1 eV of the edge, that vertical distance falls to about 0.04 eV.", "The remaining notes are on the crystal's structure and ground state.", "Its volume ends 5% smaller than in the measured structure from which it began. The calculation leaves out thermal and zero-point expansion."], "on_the_method": {"known_error": "We have no test on crystals of molecules or on bands as narrow as its electrons' and holes', whose masses depend strongly on the functional, and whose real carriers often hop as small polarons."}}, "run_times": {"this_property": ["r²SCAN+rVV10 single point with band energies, 4 runs (65 atoms, 18 k-points): from 13 s (bands at 32 k-points) to 1.8 min (bands at 320 k-points) on 16 vCPUs, summing to 3.9 min.", "BoltzTraP2, band interpolation and Boltzmann transport (65 atoms, 5 bands, 42 irreducible k-points): 2 s on 4 vCPUs (AMD EPYC).", "Together these used 62 vCPU-minutes."]}}